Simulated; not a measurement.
{"material": "amorphous Ge₅₉Ti₄₁ oxide", "family": "optical oxide films and glasses", "design": {"base": "Ti", "second": "Ge", "second_percent": 59, "third": null, "third_percent": 0, "fourth": null, "fourth_percent": 0}, "nominal_atomic_percent": {"Ge": 19.67, "O": 66.67, "Ti": 13.67}, "method": "One cell of this glass, which learned potentials quenched from the melt and DFT then relaxed. One cell's values scatter about the glass's. Springs kept the hot anions from pairing. So fast a quench leaves more disorder than a real glass has, and the composition may really crystallise or unmix. VASP then calculated the cells in r²SCAN+rVV10 at one k-point, without spin. A cell counts as relaxed if no force is over 0.15 eV/Å. A learned potential proposes how the ions follow a strain or a field, and directions in which it slides are pinned. That can leave one cell's modulus a fifth too high. The moduli are Voigt's averages, an upper bound. Neighbours are counted within 1.32 times the cation's usual distance to its three nearest anions, and their means are over the cations. The mean bond length averages each kind of bond's median. The formation energy is from the elements' crystals and molecules, whose runs had their own cutoff and k-meshes, with no correction. The electrons' responses are plain r²SCAN's. The spectrum is of independent electrons on a finer mesh, with the empty bands raised by HSE06's shift. Tauc's line is fitted where α is 30,000 to 200,000 per cm, and no gap is given where it ends well below the cells' lowest transitions. The index is at 633 nm, from ε∞ in a finite field, with that spectrum's dispersion.", "check_against_measurements": {"summary": "Against measurements on dense films and bulk glasses of oxides and oxynitrides, this method's mean error, and its root-mean-square error in a change, were: density 1% low and 5% (45 cases); Young's modulus 18% low and 21% (29 cases); index 1% high and 3% (34 cases); dielectric constant κ 3% low and 37% (76 cases); Tauc gap 13% low and 23% (31 cases, and 1 with no value). Over amorphous materials of all sorts, they were 1% high and 2% for 50 bond lengths, and 1% high and 13% for 53 coordination numbers. No formation energy or thermal conductivity was compared.", "properties": {"density": {"bar": "met", "least_change_taken_as_resolved": "12%"}, "Young's modulus": {"bar": "missed, with an error in a change of 21% (23% among films), against a bar of 11% and 64% for predicting no change", "least_change_taken_as_resolved": "26%"}, "refractive index": {"bar": "missed, with an error in a change of 4.1% among films, against a bar of 3.5% and 19% for predicting no change", "least_change_taken_as_resolved": "7%"}, "dielectric constant κ": {"bar": "missed, with an error in a change of 37% (45% among films), against a bar of 15% and 90% for predicting no change", "least_change_taken_as_resolved": "57%"}, "Tauc gap": {"bar": "missed, with an error in a change of 23%, against a bar of 9% and 39% for predicting no change", "least_change_taken_as_resolved": "26%"}, "mean bond length": {"bar": "missed, with an error in a change of 2.7% among films, against a bar of 2% and 22% for predicting no change", "least_change_taken_as_resolved": "4%"}, "mean coordination number": {"bar": "missed, with an error in a change of 13% (15% among films), against a bar of 10% and 69% for predicting no change", "least_change_taken_as_resolved": "17%"}}}, "atoms_in_the_cell": {"Ge": 20, "O": 66, "Ti": 13}, "density_g_per_cm3": 3.773, "youngs_modulus_gpa": 71.158, "mean_coordination": 4.667, "mean_bond_length_angstrom": 1.82, "formation_energy_ev_per_atom": -2.327, "bulk_modulus_gpa": 43.615, "shear_modulus_gpa": 28.971, "failures": [], "structure_from_the_learned_potential": {"cubic_cell_side_angstrom": 11.151, "positions_angstrom": {"Ge": [[10.515, 8.709, 1.181], [9.233, 11.07, 2.694], [8.97, 4.385, 2.249], [5.295, 6.852, 3.302], [1.571, 0.448, 9.183], [10.501, 10.215, 7.494], [4.192, 9.336, 1.9], [9.078, 6.187, 6.234], [8.609, 1.037, 11.059], [0.054, 3.806, 6.36], [2.938, 3.365, 4.838], [4.481, 0.509, 8.196], [0.078, 4.414, 9.476], [5.145, 8.846, 9.661], [5.29, 8.52, 6.271], [8.208, 3.886, 10.215], [2.482, 0.496, 0.974], [6.621, 9.967, 3.692], [8.521, 7.362, 3.424], [8.285, 9.121, 9.837]], "O": [[9.42, 9.109, 8.363], [3.391, 8.628, 9.078], [0.727, 9.397, 6.801], [8.6, 4.708, 0.557], [0.893, 8.389, 9.238], [5.885, 3.489, 6.17], [2.758, 11.073, 7.998], [4.985, 5.844, 7.571], [1.375, 1.599, 1.732], [1.23, 3.598, 5.111], [0.911, 4.352, 7.873], [10.398, 10.403, 1.6], [10.224, 6.674, 7.459], [2.936, 10.514, 2.206], [3.398, 4.695, 9.351], [3.134, 3.789, 3.152], [9.643, 8.4, 10.833], [4.499, 2.142, 8.862], [6.349, 9.527, 5.34], [7.991, 0.613, 1.553], [10.096, 1.864, 0.324], [9.874, 7.623, 2.362], [8.988, 7.522, 5.1], [7.598, 2.255, 10.36], [1.036, 8.441, 0.941], [5.748, 10.047, 2.165], [7.661, 1.871, 5.752], [3.838, 4.065, 0.526], [5.264, 7.093, 5.237], [5.477, 5.181, 3.886], [11.102, 0.255, 8.643], [9.634, 3.756, 9.168], [3.646, 9.086, 6.364], [4.022, 8.923, 0.206], [3.734, 1.44, 0.254], [5.483, 2.747, 3.642], [4.96, 5.96, 1.649], [1.804, 10.698, 10.725], [5.305, 6.898, 9.965], [3.751, 1.964, 5.404], [8.669, 10.857, 10.019], [4.013, 8.051, 3.067], [2.6, 6.678, 11.008], [6.817, 7.818, 3.108], [5.978, 3.019, 1.288], [8.368, 9.707, 3.402], [6.517, 0.581, 3.912], [8.329, 5.621, 3.266], [8.199, 2.978, 2.901], [9.412, 10.84, 6.331], [2.289, 6.863, 7.349], [1.876, 2.107, 9.526], [7.405, 5.892, 6.768], [6.717, 9.008, 10.556], [9.876, 1.01, 3.822], [5.179, 10.618, 9.376], [10.926, 6.035, 10.023], [8.189, 7.238, 9.203], [6.952, 4.763, 9.407], [9.911, 4.765, 5.647], [5.397, 0.52, 6.739], [10.671, 4.0, 2.33], [3.56, 4.694, 5.907], [10.488, 2.266, 6.604], [0.884, 3.86, 10.924], [5.953, 8.329, 7.914]], "Ti": [[2.152, 8.408, 10.644], [9.287, 1.333, 5.592], [5.601, 5.163, 5.892], [3.2, 5.366, 7.632], [6.737, 2.02, 2.534], [0.226, 2.843, 1.123], [6.681, 6.377, 8.641], [3.465, 2.823, 10.168], [5.725, 1.76, 5.419], [4.11, 5.79, 11.005], [10.38, 7.435, 9.072], [2.296, 8.699, 7.507], [4.754, 4.048, 2.319]]}}, "structure_relaxed_by_dft": {"cubic_cell_side_angstrom": 11.128, "positions_angstrom": {"Ge": [[10.522, 8.686, 1.177], [9.236, 11.044, 2.684], [8.94, 4.4, 2.268], [5.283, 6.832, 3.305], [1.553, 0.449, 9.157], [10.461, 10.195, 7.462], [4.178, 9.316, 1.9], [9.059, 6.176, 6.214], [8.598, 1.034, 11.02], [0.048, 3.79, 6.358], [2.924, 3.348, 4.822], [4.465, 0.505, 8.17], [0.089, 4.414, 9.474], [5.135, 8.833, 9.654], [5.291, 8.5, 6.263], [8.178, 3.885, 10.205], [2.464, 0.501, 0.976], [6.612, 9.928, 3.676], [8.519, 7.394, 3.421], [8.269, 9.08, 9.813]], "O": [[9.393, 9.075, 8.327], [3.385, 8.609, 9.047], [0.714, 9.374, 6.772], [8.554, 4.719, 0.573], [0.898, 8.396, 9.204], [5.848, 3.462, 6.155], [2.74, 11.043, 7.968], [4.971, 5.827, 7.551], [1.358, 1.594, 1.751], [1.213, 3.557, 5.101], [0.918, 4.344, 7.863], [10.404, 10.388, 1.582], [10.201, 6.637, 7.457], [2.924, 10.495, 2.212], [3.386, 4.68, 9.329], [3.113, 3.799, 3.136], [9.648, 8.38, 10.803], [4.492, 2.144, 8.827], [6.369, 9.489, 5.335], [7.989, 0.615, 1.55], [10.066, 1.896, 0.328], [9.878, 7.588, 2.348], [8.981, 7.533, 5.106], [7.574, 2.246, 10.322], [1.068, 8.418, 0.949], [5.729, 10.045, 2.152], [7.63, 1.883, 5.753], [3.85, 4.056, 0.514], [5.237, 7.062, 5.228], [5.482, 5.146, 3.876], [11.055, 0.251, 8.625], [9.609, 3.781, 9.155], [3.649, 9.074, 6.347], [4.018, 8.902, 0.198], [3.726, 1.444, 0.261], [5.443, 2.709, 3.613], [4.949, 5.952, 1.65], [1.797, 10.671, 10.7], [5.292, 6.881, 9.941], [3.73, 1.938, 5.388], [8.667, 10.819, 9.992], [3.995, 8.033, 3.071], [2.594, 6.655, 10.955], [6.795, 7.821, 3.103], [6.011, 3.05, 1.277], [8.369, 9.665, 3.379], [6.523, 0.568, 3.903], [8.299, 5.642, 3.284], [8.173, 2.989, 2.938], [9.364, 10.815, 6.297], [2.277, 6.847, 7.331], [1.867, 2.109, 9.507], [7.385, 5.878, 6.756], [6.706, 8.992, 10.557], [9.854, 1.022, 3.817], [5.169, 10.604, 9.36], [10.938, 6.043, 10.027], [8.173, 7.212, 9.196], [6.904, 4.748, 9.397], [9.884, 4.744, 5.625], [5.382, 0.492, 6.71], [10.642, 4.012, 2.341], [3.543, 4.688, 5.886], [10.455, 2.25, 6.625], [0.909, 3.861, 10.917], [5.952, 8.303, 7.907]], "Ti": [[2.157, 8.39, 10.607], [9.258, 1.341, 5.583], [5.593, 5.138, 5.879], [3.188, 5.352, 7.616], [6.737, 2.017, 2.516], [0.228, 2.857, 1.14], [6.663, 6.363, 8.618], [3.463, 2.819, 10.14], [5.71, 1.737, 5.395], [4.112, 5.78, 10.986], [10.377, 7.422, 9.056], [2.287, 8.686, 7.478], [4.749, 4.031, 2.317]]}}, "run_times": ["melt and quench on the learned potential PET-MAD-S 1.6 (with VASP's single points, to correct its pressure), 6 runs (99 to 102 atoms): 7,700 to 10,355 s each on 4 vCPUs (AMD EPYC).", "r²SCAN+rVV10 relaxation in VASP, 6 runs (99 to 102 atoms): 899 to 3,751 s each on 16 vCPUs (AMD EPYC, Intel Xeon).", "r²SCAN response to a field in VASP, 4 runs (102 atoms): 1,910 to 3,862 s each on 16 vCPUs (AMD EPYC).", "r²SCAN+rVV10 force constants in VASP, 4 runs (102 atoms): 1,395 to 1,900 s each on 16 vCPUs (AMD EPYC).", "r²SCAN+rVV10 elastic constants in VASP, 6 runs (99 to 102 atoms): 1,577 to 3,533 s each on 16 vCPUs (AMD EPYC, Intel Xeon).", "HSE06 levels in VASP, 4 runs (102 atoms): 337 to 503 s each on 16 vCPUs (AMD EPYC, Intel Xeon).", "r²SCAN optical spectrum in VASP, 4 runs (102 atoms): 819 to 1,190 s each on 16 vCPUs (AMD EPYC)."]}